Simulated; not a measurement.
{"material": "amorphous SiO₂/largely crystalline HfO₂ with an oxide layer of 75% Ti and 25% Dy", "family": "dipole layers between amorphous silica and largely crystalline hafnia", "design": {"dopant": "Dy", "codopant": "Ti", "share": 75}, "added_cations_1e14_per_cm2": {"Dy": 1.81, "Ti": 5.44}, "method": "Learned potentials made this structure. NEP89 quenched the two films, and PET-MAD relaxed them, and then, with every mass set to 25 u, melted the middle of the stack at 5000 K, held it at 3200 K for 4.5 ps, cooled it to 1400 K in 9 ps and then to 100 K, and relaxed it. r²SCAN in our DFT code at 500 eV (PAW, Γ point, dipole correction) then relaxed it for up to 12 steps, towards 0.12 eV/Å. Atoms tagged 0 stayed where the potentials put them, and those tagged 2 moved as one body. The undoped stacks' and crystalline oxides' values were calculated beforehand in our DFT code, with the same PAW files. A threshold shift is the vacuum step of a blank, which is the same stack with a layer of HfO₂, less this stack's. The learned potential is poor for open 4f shells, so it melted Y in place of Dy, and only the DFT relaxation tells the two apart. There Dy is trivalent, with its 4f electrons held in the core, so their levels are left out of the gap.", "check_against_measurements": "This method missed its check: for six elements, differences between mean shifts were 0.32 V off, where 0.25 was allowed and predicting no change gives 0.44. That supports a large change's direction, and not its size. The other quantities are unchecked. Measured with Dy alone, in other stacks: about −0.25 V from a 1 nm cap, of which an unknown share reached the interface (Van Elshocht et al., Journal of Vacuum Science and Technology B 27, 209, 2009). Measured with Ti alone, in other stacks: about +0.25 V for 1 nm of its oxide (Maeng et al., Applied Physics Letters 96, 082905, 2010).", "limits": "There is no silicon channel, gate metal or fixed charge, and the layer was put at the interface by hand. The potentials have no explicit long-range electrostatics. PET-MAD's energies favour large dipoles more than r²SCAN's do, so it probably exaggerates differences between layers. The slab's free faces can set its gap. The melt's height is fixed by an assumed volume for each oxide, which the added thickness mostly repeats.", "note": "This is one small glass. Its step scatters from glass to glass by 0.6 to 1.2 V, depending on the layer, so only the mean of many is a prediction. A state's shares are as our DFT code divides it among the atoms, and another division would give other shares.", "caution": "Some of these results are doubtful; see the notes after them.", "zero_of_the_shifts": "The blank only adds HfO₂ to HfO₂, which should shift nothing, yet its vacuum step lies 0.26 ± 0.05 V from that of the stack with no layer, for an unknown cause. So the zero of these shifts is unsure by about that much, and those from the blank were mostly more negative than the measured ones. This layer's mean shift is negative from the blank and positive from the stack with no layer, so the calculation doesn't show which way it moves a threshold.", "threshold_shift_of_all_cells_V": {"mean": -0.011, "standard_error": 0.064, "cells": 127, "mean_from_the_stack_with_no_layer": 0.257}, "r2SCAN": {"vacuum_step_hafnia_less_silica_eV": -2.035, "slab_gap_eV": 2.786, "highest_filled_state_shares": {"Si": 0.04, "O": 0.95, "Hf": 0.0, "Dy": 0.01, "Ti": 0.01}, "lowest_empty_state_shares": {"Si": 0.0, "O": 0.19, "Hf": 0.03, "Dy": 0.0, "Ti": 0.78}, "threshold_shift_V": 0.495, "largest_force_left_eV_per_angstrom": 0.116, "dopants": {"Dy": {"effective_coordination_number": 4.93, "oxygen_bond_angstrom": 2.267, "share_of_its_oxygens_on_Si": 0.55, "share_of_its_oxygens_on_Hf": 0.55}, "Ti": {"effective_coordination_number": 4.31, "oxygen_bond_angstrom": 1.877, "share_of_its_oxygens_on_Si": 0.25, "share_of_its_oxygens_on_Hf": 0.67}}, "Si_O_Si_bridges": 40, "oxygens_on_one_Si": 16, "O_O_bonds": 0}, "structure_from_the_learned_potentials": {"cell_angstrom": [10.5, 10.5, 30.0], "elements": "Si O Si O O O O Si Si Si O Si Si O O O O O Si O O O Si Si O O Si O O Si Si O Si O O O O O Si O O Si O O O O O Si Si O O O O Si Si O O O O O O Si Si O O O O Si O Si O O O Hf Hf O Hf Hf O Hf Hf O O O O O O O O O Hf Hf Hf O O O O O O O Hf Hf Hf Hf O O O O Hf O O O Hf O O Hf O O O O O Hf O O O O O Hf O O O O Hf O Hf Hf Hf Hf O O O O O Hf O Dy Ti Ti Ti O Ti Ti O O O O O O Ti O O O O Dy O O O", "tags": "11111001000011011001110101010110000100111000010100101100000111001011101122211121121121111122211112121112121211111212221211212212111211111211122111111111111111111111111", "positions_angstrom": [[7.14, 6.358, 10.319], [7.326, 9.456, 15.41], [0.252, 3.807, 10.625], [10.373, 5.1, 16.831], [9.765, 0.394, 10.307], [4.228, 0.771, 6.404], [3.615, 0.023, 8.758], [10.148, 6.724, 10.522], [8.544, 1.323, 6.519], [1.654, 8.799, 7.024], [7.317, 7.693, 6.501], [6.32, 3.353, 6.556], [7.954, 3.63, 11.191], [6.88, 2.776, 10.435], [10.498, 6.438, 8.945], [7.289, 5.096, 11.317], [8.551, 7.114, 10.666], [3.289, 8.769, 6.855], [4.272, 9.977, 7.373], [5.506, 9.88, 18.502], [6.164, 1.499, 15.094], [6.537, 6.941, 15.545], [1.027, 1.058, 6.235], [5.563, 2.809, 9.551], [3.034, 5.487, 8.42], [7.172, 0.177, 10.254], [7.544, 6.204, 7.143], [0.373, 7.969, 11.265], [8.376, 9.32, 8.384], [5.698, 0.385, 11.02], [5.431, 7.176, 16.656], [3.107, 3.1, 7.53], [0.102, 6.146, 7.365], [7.594, 2.522, 5.971], [7.888, 10.376, 6.104], [0.148, 9.68, 16.024], [9.104, 5.886, 6.836], [1.35, 9.315, 8.565], [4.944, 1.335, 13.951], [0.453, 10.382, 12.557], [9.211, 3.598, 10.165], [2.081, 4.222, 8.065], [1.308, 1.248, 7.84], [0.946, 4.78, 7.058], [2.177, 1.953, 5.457], [8.205, 2.986, 12.641], [8.712, 1.345, 8.164], [0.308, 8.728, 12.723], [7.343, 9.203, 7.104], [6.665, 4.953, 6.563], [4.914, 9.513, 11.228], [1.139, 9.95, 5.977], [4.85, 1.508, 10.154], [4.002, 5.623, 9.832], [8.544, 0.18, 9.288], [5.803, 9.532, 7.496], [6.145, 2.661, 8.034], [0.892, 7.412, 6.715], [7.179, 6.339, 8.722], [5.729, 1.09, 12.553], [1.336, 3.697, 9.429], [0.448, 0.901, 11.297], [2.012, 0.276, 8.952], [4.918, 3.121, 5.719], [0.164, 5.322, 11.223], [10.025, 1.533, 5.875], [1.822, 0.703, 10.465], [8.859, 5.439, 16.174], [4.72, 4.164, 9.816], [3.613, 2.255, 6.23], [3.18, 6.248, 11.019], [5.483, 6.647, 10.359], [2.032, 9.613, 22.694], [9.038, 7.942, 23.825], [0.299, 5.505, 22.216], [0.322, 3.565, 21.176], [9.047, 2.58, 21.536], [5.86, 10.318, 16.343], [9.048, 4.516, 22.722], [3.994, 4.856, 18.502], [5.642, 7.908, 20.028], [7.289, 6.697, 23.952], [5.46, 1.635, 19.663], [7.192, 1.134, 21.465], [5.536, 1.549, 23.399], [1.284, 2.57, 15.63], [7.355, 9.044, 20.208], [9.003, 1.594, 15.376], [3.312, 0.67, 17.265], [7.544, 0.623, 17.44], [3.779, 0.214, 23.232], [7.28, 0.213, 23.243], [5.536, 7.95, 23.818], [3.9, 8.868, 20.324], [3.784, 3.64, 21.028], [9.002, 1.307, 19.796], [1.292, 6.997, 18.346], [3.791, 9.136, 24.535], [6.188, 4.158, 14.787], [9.039, 1.546, 23.415], [0.328, 0.252, 19.502], [7.678, 2.898, 14.5], [3.762, 0.23, 19.348], [3.799, 5.508, 22.215], [9.172, 6.714, 18.427], [2.038, 1.55, 23.397], [7.33, 6.374, 20.309], [2.027, 7.043, 22.018], [7.124, 0.496, 19.427], [3.716, 1.025, 21.382], [0.256, 8.869, 20.596], [0.303, 6.227, 20.363], [2.062, 2.58, 21.586], [5.549, 4.522, 22.712], [9.596, 9.33, 18.374], [0.278, 0.212, 23.242], [5.529, 7.042, 22.012], [3.788, 6.695, 23.955], [3.852, 3.382, 17.052], [0.284, 9.132, 24.543], [0.208, 1.286, 17.684], [4.28, 4.36, 15.125], [7.278, 9.134, 24.543], [5.966, 7.168, 18.223], [2.048, 4.52, 22.713], [0.289, 6.691, 23.962], [7.307, 3.63, 21.115], [7.304, 5.506, 22.214], [0.419, 1.06, 21.418], [1.685, 7.584, 15.896], [4.284, 10.49, 14.621], [5.537, 9.614, 22.683], [10.457, 7.882, 17.012], [9.048, 4.367, 14.961], [2.119, 2.335, 17.452], [9.079, 7.874, 20.068], [5.542, 2.599, 21.559], [2.035, 7.945, 23.823], [3.705, 6.251, 20.072], [1.846, 4.214, 18.575], [2.096, 1.664, 19.499], [9.041, 7.038, 22.017], [9.032, 9.609, 22.697], [2.009, 7.839, 20.047], [9.172, 4.25, 19.208], [2.51, 9.598, 15.636], [0.239, 5.2, 18.784], [7.714, 7.98, 14.343], [9.382, 0.462, 16.647], [4.608, 8.574, 16.348], [0.666, 4.208, 15.204], [2.044, 6.516, 14.373], [0.466, 2.511, 11.644], [4.422, 5.872, 16.793], [3.794, 6.089, 13.952], [4.005, 2.648, 14.064], [9.434, 8.38, 13.501], [9.089, 6.986, 15.73], [7.534, 5.08, 18.888], [6.598, 7.792, 13.027], [1.764, 8.294, 13.46], [0.759, 5.403, 13.789], [5.829, 4.404, 19.024], [4.541, 7.649, 12.156], [2.24, 4.982, 15.638], [2.0, 9.603, 18.933], [7.624, 4.965, 17.069]]}, "structure_after_r2SCAN": {"cell_angstrom": [10.5, 10.5, 30.0], "elements": "Si O Si O O O O Si Si Si O Si Si O O O O O Si O O O Si Si O O Si O O Si Si O Si O O O O O Si O O Si O O O O O Si Si O O O O Si Si O O O O O O Si Si O O O O Si O Si O O O Hf Hf O Hf Hf O Hf Hf O O O O O O O O O Hf Hf Hf O O O O O O O Hf Hf Hf Hf O O O O Hf O O O Hf O O Hf O O O O O Hf O O O O O Hf O O O O Hf O Hf Hf Hf Hf O O O O O Hf O Dy Ti Ti Ti O Ti Ti O O O O O O Ti O O O O Dy O O O", "tags": "11111001000011011001110101010110000100111000010100101100000111001011101122211121121121111122211112121112121211111212221211212212111211111211122111111111111111111111111", "positions_angstrom": [[7.176, 6.388, 10.315], [7.494, 9.454, 15.15], [0.255, 3.82, 10.6], [10.665, 5.069, 16.63], [9.755, 0.396, 10.329], [4.228, 0.771, 6.404], [3.615, 0.023, 8.758], [10.168, 6.742, 10.504], [8.544, 1.323, 6.519], [1.654, 8.799, 7.024], [7.317, 7.693, 6.501], [6.32, 3.353, 6.556], [8.005, 3.645, 11.102], [6.894, 2.795, 10.411], [10.498, 6.438, 8.945], [7.361, 5.11, 11.286], [8.583, 7.163, 10.649], [3.289, 8.769, 6.855], [4.272, 9.977, 7.373], [5.832, 9.833, 18.334], [6.383, 1.538, 15.0], [6.768, 6.916, 15.371], [1.027, 1.058, 6.235], [5.568, 2.833, 9.542], [3.034, 5.487, 8.42], [7.174, 0.186, 10.212], [7.544, 6.204, 7.143], [0.47, 7.981, 11.176], [8.376, 9.32, 8.384], [5.731, 0.42, 10.976], [5.688, 7.167, 16.501], [3.107, 3.1, 7.53], [0.102, 6.146, 7.365], [7.594, 2.522, 5.971], [7.888, 10.376, 6.104], [0.423, 9.681, 15.874], [9.104, 5.886, 6.836], [1.35, 9.315, 8.565], [5.144, 1.376, 13.869], [0.54, 10.388, 12.531], [9.244, 3.6, 10.056], [2.081, 4.222, 8.065], [1.308, 1.248, 7.84], [0.946, 4.78, 7.058], [2.177, 1.953, 5.457], [8.33, 2.976, 12.528], [8.712, 1.345, 8.164], [0.473, 8.732, 12.627], [7.343, 9.203, 7.104], [6.665, 4.953, 6.563], [4.917, 9.578, 11.219], [1.139, 9.95, 5.977], [4.849, 1.543, 10.154], [4.003, 5.634, 9.819], [8.544, 0.18, 9.288], [5.803, 9.532, 7.496], [6.145, 2.661, 8.034], [0.892, 7.412, 6.715], [7.179, 6.339, 8.722], [5.91, 1.12, 12.48], [1.375, 3.709, 9.446], [0.459, 0.924, 11.282], [2.012, 0.276, 8.952], [4.918, 3.121, 5.719], [0.123, 5.326, 11.22], [10.025, 1.533, 5.875], [1.828, 0.738, 10.452], [9.164, 5.428, 15.966], [4.737, 4.191, 9.82], [3.613, 2.255, 6.23], [3.198, 6.289, 11.003], [5.514, 6.656, 10.352], [2.376, 9.521, 22.508], [9.382, 7.85, 23.639], [0.643, 5.413, 22.03], [0.659, 3.477, 21.01], [9.388, 2.49, 21.364], [6.118, 10.312, 16.177], [9.392, 4.424, 22.536], [4.333, 4.783, 18.35], [5.965, 7.841, 19.856], [7.633, 6.605, 23.766], [5.807, 1.574, 19.483], [7.531, 1.04, 21.284], [5.88, 1.457, 23.213], [1.592, 2.533, 15.477], [7.68, 8.976, 20.042], [9.287, 1.653, 15.256], [3.616, 0.648, 17.117], [7.873, 0.543, 17.255], [4.123, 0.122, 23.046], [7.624, 0.121, 23.057], [5.88, 7.858, 23.632], [4.228, 8.807, 20.144], [4.129, 3.563, 20.832], [9.336, 1.249, 19.618], [1.57, 6.969, 18.171], [4.135, 9.044, 24.349], [6.443, 4.204, 14.662], [9.383, 1.454, 23.229], [0.662, 0.188, 19.331], [7.906, 2.929, 14.391], [4.096, 0.174, 19.172], [4.143, 5.416, 22.029], [9.475, 6.665, 18.265], [2.382, 1.458, 23.211], [7.662, 6.311, 20.132], [2.371, 6.951, 21.832], [7.463, 0.419, 19.244], [4.061, 0.944, 21.204], [0.596, 8.8, 20.436], [0.652, 6.147, 20.184], [2.402, 2.496, 21.4], [5.893, 4.43, 22.526], [9.91, 9.28, 18.242], [0.622, 0.12, 23.056], [5.873, 6.95, 21.826], [4.132, 6.603, 23.769], [4.154, 3.367, 16.882], [0.628, 9.04, 24.357], [0.539, 1.261, 17.536], [4.54, 4.4, 14.977], [7.622, 9.042, 24.357], [6.3, 7.151, 18.036], [2.392, 4.428, 22.527], [0.633, 6.599, 23.776], [7.65, 3.535, 20.956], [7.648, 5.414, 22.028], [0.754, 0.976, 21.241], [1.949, 7.581, 15.757], [4.506, 10.518, 14.518], [5.882, 9.522, 22.497], [10.722, 7.871, 16.848], [9.335, 4.388, 14.735], [2.427, 2.31, 17.29], [9.403, 7.817, 19.907], [5.89, 2.509, 21.38], [2.379, 7.853, 23.637], [4.044, 6.193, 19.894], [2.15, 4.166, 18.416], [2.428, 1.613, 19.341], [9.386, 6.946, 21.831], [9.376, 9.517, 22.511], [2.333, 7.775, 19.867], [9.5, 4.208, 19.018], [2.767, 9.598, 15.525], [0.563, 5.171, 18.578], [7.87, 7.95, 14.137], [9.689, 0.494, 16.488], [4.858, 8.559, 16.206], [0.964, 4.161, 15.005], [2.279, 6.526, 14.228], [0.463, 2.534, 11.633], [4.682, 5.867, 16.672], [4.042, 6.146, 13.85], [4.216, 2.694, 13.959], [9.616, 8.329, 13.399], [9.342, 6.993, 15.604], [7.881, 5.054, 18.68], [6.736, 7.785, 12.837], [1.954, 8.306, 13.324], [1.044, 5.382, 13.61], [6.182, 4.366, 18.838], [4.598, 7.694, 12.084], [2.489, 4.983, 15.501], [2.326, 9.545, 18.748], [7.953, 4.908, 16.867]]}, "notes_on_the_results": {"known_limit": "Where our DFT code holds a lanthanide's 4f shell in the core, it uses pslibrary's PAW files with an added f projector. That projector was set by agreement with VASP, so a repeat in VASP isn't wholly independent. "}, "run_times": ["melt and quench of 2 cells with the learned potential PET-MAD, 64 runs (167 atoms): 2,048 to 5,146 s each on 4 vCPUs (AMD EPYC, Intel Xeon).", "r²SCAN relaxation in our DFT code, 127 runs (167 atoms): 100 to 1,174 s each on 16 vCPUs (AMD EPYC, Intel Xeon).", "HSE06 single point in our DFT code, 4 runs (167 atoms): 507 to 1,115 s each on 16 vCPUs (AMD EPYC, Intel Xeon)."]}